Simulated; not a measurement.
{"formula": "Nb4AlC2", "space_group": "Cmcm", "property": "optical response and colour of a metal", "method": {"name": "r²SCAN", "program": "dft", "known_error": "In our tests on 21 metals, its reflectance near 633 nm missed the measured one by 4 percentage points in the median, but by 19 to 28 in copper, TiN and AuAl₂, and in an earlier test by 38 in VN."}, "notes": ["The spectrum is that of independent particles, without local fields or spin–orbit coupling. The free electrons' damping isn't calculated, but taken as 0.1 eV. The transitions between bands are smeared by 0.1 eV, and their lifetimes, which would smooth peaks and dips, are left out.", "A reflectance is a flat surface's at normal incidence, and the colour is that of its mirror reflection in daylight. They and ε are means over polarisations. The film is free-standing and has that mean ε, and the sunlight is AM1.5G. The sphere is far smaller than the wavelength, and a value for a range is a mean over photon energy.", "The lowest plasmon is taken as the first energy at which ε₁ rises through zero with an ε₂ under 2, or under 5 if that zero is sharp. The strongest peak of energy loss can lie far higher. Over 8 eV ε₁ often grazes zero, so the plasmon can be many eV wide, and another zero could have counted. Its energy hasn't been tested against measurement."], "structure": {"cell": {"a": 3.286, "b": 10.588, "c": 11.298}, "sites": [["Nb", "4a", 0, 0, 0], ["Nb", "4c", 0, 0.4147, 0.25], ["Nb", "8f", 0, 0.2628, 0.6071], ["Al", "4c", 0, 0.1069, 0.25], ["C", "8f", 0, 0.3638, 0.0608]], "relaxed_in": "r²SCAN", "starting_structure": "a calculated one from the Alexandria database"}, "values": {"unscreened_plasma_energy_of_free_electrons_eV": 3.39, "least_unscreened_plasma_energy_over_polarisations_eV": 2.59, "polarisation_of_plasmon_and_onset": "along a", "lowest_plasmon_eV": 21.48, "interband_onset_eV": null, "reflectance_percent": {"450 nm": 48, "550 nm": 51, "633 nm": 53, "650 nm": 53}, "permittivity_at_633_nm": {"ε1": 3.8, "ε2": 22}, "interband_ε2": {"0.5 eV": 56, "0.75 eV": 42, "1 eV": 34, "1.25 eV": 25, "1.5 eV": 25, "2 eV": 22, "3 eV": 17, "5 eV": 11}, "colour_CIELAB": {"L*": 77, "a*": 1, "b*": 3, "C*": 3}, "sunlight_absorbed_by_an_opaque_piece_percent": 45, "daylight_through_a_10_nm_film_percent": 23, "width_of_hyperbolic_range_eV": 0.0, "absorption_of_a_small_sphere_in_water_um2_per_um3": {"400 to 700 nm": 12, "700 to 1350 nm": 4.9}, "mean_interband_ε2_from_800_to_2500_nm": 34}, "ground_state": {"method": "r²SCAN", "program": "dft", "energy_above_hull_meV_per_atom": 46, "magnetic_order": "none"}, "notes_on_the_results": {"notes": ["The free electrons' plasma energy is 3.39 eV (4.2 along a, 2.6 along b and 3.1 along c). The plasmon is given for light polarised along a, where the crystal conducts best. That polarisation's ε₁ first rises through zero at 1.48 eV, but with an ε₂ of 21 that is too damped to count as a plasmon. The lowest zero that is sharp, or has little loss, is the plasmon at 21.48 eV.", "For light polarised along a, the ε₂ of the transitions between bands is already over 1 at 0.3 eV, the lowest energy that is looked at, so no onset is given. A clear window, in which it stays under 1 just above the plasmon, is looked for only where the plasmon lies under 5 eV.", "At 633 nm, depending on the polarisation, it reflects 52% along a, 52% along b and 55% along c, a contrast of 3 points.", "The absorption of a small sphere of it in water has no strong, clear peak between 0.5 and 5 eV, but rises to 45 μm² per μm³ by 5 eV. The sphere's plasmon needs ε₁ near −3.5 and a small ε₂.", "From 4.12 eV to 6.39 eV, ε₁ is negative for one polarisation and positive for another, and that is the widest of several such stretches. But to count as hyperbolic it has to be larger in size than ε₂ in both, and no such range is 0.05 eV wide. Within that stretch it comes nearest at 4.44 eV, where ε is 1.3 + 12i along a, −1.2 + 13i along b and −0.67 + 12i along c."]}, "run_times": {"this_property": ["r²SCAN single point with independent-particle optics (14 atoms, 324 k-points, 101 empty bands): 30 min on 4 vCPUs (AMD EPYC)."]}}